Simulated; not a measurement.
{"formula": "Rb2KYF6", "space_group": "Fm-3m", "property": "band gap under pressure", "method": {"name": "r²SCAN, from cells of slightly less and more volume with the shape and atoms relaxed, at 0 K", "program": "dft", "known_error": "In our tests of r²SCAN on nine mostly stiff crystals without moments, the gap's dE/d ln V was on average 1.0 eV from the measured one and its dE/dP 7 meV per GPa, though a soft crystal's error per GPa can be many times that."}, "notes": ["The remaining notes are on the crystal's structure and ground state.", "The gap of a halide in r²SCAN is typically 25 to 35% too narrow, by our tests."], "caution": "Some of these results are doubtful; see the notes after them.", "structure": {"cell": {"a": 9.317}, "sites": [["Rb", "8c", 0.25, 0.25, 0.25], ["K", "4a", 0, 0, 0], ["Y", "4b", 0.5, 0.5, 0.5], ["F", "24e", 0.2685, 0, 0]], "relaxed_in": "r²SCAN", "starting_structure": "a calculated one from the Materials Cloud three-dimensional crystals database, as copied in the data set Massive Atomic Diversity"}, "values": {"gap_slope_with_pressure_meV_per_GPa": 124, "gap_slope_with_log_volume_eV": -4.39, "least_direct_gap_slope_with_log_volume_eV": -4.39, "hydrostatic_bulk_modulus_GPa": 35.3}, "ground_state": {"method": "r²SCAN", "program": "dft", "energy_above_hull_meV_per_atom": 37, "band_gap_eV": 7.02, "magnetic_order": "none"}, "notes_on_the_results": {"notes": ["With 2% less and more volume (steps of 0.02 in ln V), and the shape and atoms relaxed, the pressure changes by +0.75 and −0.67 GPa, which is a bulk modulus of 35.3 GPa.", "The r²SCAN gap changes by +89 meV when squeezed and by −87 meV when stretched, so dE/d ln V is −4.39 eV and dE/dP is 124.3 meV per GPa.", "The gap stays direct, so the least direct gap has nearly the same slope.", "Its elastic constants didn't settle whether the structure is mechanically stable, and these results are for it with its symmetry kept.", "The remaining notes are on the crystal's structure and ground state.", "Another structure of this formula, one from the Materials Project in space group P2_1/c, lies 31 meV per atom below the crystal."]}, "run_times": {"this_property": ["r²SCAN relaxation in a fixed cell, 3 runs (10 atoms, 6×6×6 k-mesh, 3 steps): 11 s each on 4 vCPUs (AMD EPYC), summing to 33 s.", "r²SCAN single point with band energies, 3 runs (10 atoms, 4×4×4 k-mesh, bands at 22 k-points): 6 to 8 s each on 4 vCPUs (AMD EPYC), summing to 21 s.", "Together these used 3.6 vCPU-minutes."]}}